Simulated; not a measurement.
{"material": "amorphous C₅₇H₄₃ at 2.481 g/cm³", "nominal_atomic_percent": {"C": 57.0, "H": 43.0}, "how_its_cells_were_made": "Learned potentials (NEPs) cooled 6 melts of about 144 atoms (starting temperature 4000 K) at 8.8 K/ps, at the stated density. Of several coolings of each, the amorphous one of lowest energy was annealed by the learned potential PET-MAD. The amorphous ones were 6 from NEP89. VASP, in r²SCAN+rVV10 without spin, then relaxed each glass's atoms at 0 K. Springs hindered gas molecules from forming while it was hot. The density is an input. So fast a quench leaves far more dangling bonds than a real film has, and the composition may really crystallise or unmix.", "cells": 6, "density": {"method": "It's an input.", "g_per_cm3": 2.48}, "pressure": {"method": "The static pressure at that density, in r²SCAN+rVV10 by our DFT code.", "known_error": "It was within 1.5 GPa of VASP's in 19 films. It depends on the quench, and isn't a prediction of a deposited film's stress.", "caution": "Some of these results are doubtful; see the notes after them.", "gpa": 30.6, "notes_on_the_results": {"caution": ["At this density the quenched network is strongly compressed, so the values below aren't those of a film that is free of stress."]}}, "thermal_conductivity": {"method": "Calculated by the harmonic theory of Allen and Feldman, in r²SCAN+rVV10 without spin, by our plane-wave PAW DFT code. That relaxed each cell's atoms again at its volume, to 0.003 eV/Å, and found its force constants by perturbation theory, at 500 eV and the k-point (¼, ¼, ¼). They were interpolated to 4×4×4 wavevectors, with the long-ranged forces of the Born charges. Those forces are left out in cells 1, 3, 4, 5 and 6, where the filled and empty levels at that k-point, which may be a defect's, lie within 0.5 eV, and the levels there are smeared by 0.05 eV. A mode's diffusivity sums its couplings to the others by the heat flux, and we gave that sum's delta function a Gaussian's standard deviation of 2.7 to 2.8 meV, which is four spacings of the lower half of the modes. The modes have Bose–Einstein statistics, and the structure is frozen at every temperature. Anharmonicity, the long free paths of sound waves, any electrons' heat and a film's interfaces are left out.", "known_error": "It failed its check, and can read far too low. For 17 films of silicon nitride, silicon and carbon at room temperature, it gave a median 0.7 of the measured value, and 0.4 to 1.0 for eight in ten. It told them apart no better than one constant does. Hydrogenated silicon came out at a third of the measured value, and a bulk diamond-like carbon at under a tenth. Three carbon films read 0.8 to 1.5 at room temperature, and 0.4 to 0.9 at 100 K.", "numerical_tests": "In tests on ten networks' cells, more k-points moved the value at 300 K by 1% or less, and the Born charges' forces by up to 3%. Twice the atoms raised silicon's by 11%. VASP's force constants, with our own sum, agreed within about 1% in one cell.", "cautions": ["Some of these results are doubtful; see the notes after them."], "at_300_k_w_per_m_k": 1.57, "its_standard_error_over_the_cells": 0.05, "by_cell_at_300_k_w_per_m_k": {"1": 1.62, "2": 1.73, "3": 1.48, "4": 1.53, "5": 1.66, "6": 1.43}, "thermal_diffusivity_at_300_k_mm2_per_s": 0.797, "by_temperature_w_per_m_k": {"100 K": 0.406, "150 K": 0.734, "200 K": 1.05, "250 K": 1.33, "300 K": 1.57, "400 K": 1.96, "500 K": 2.23, "600 K": 2.42}, "notes_on_the_results": {"cautions": ["In cells 1, 2, 3, 5 and 6, halving or doubling the Gaussian changes the value at 300 K by 12 to 14%.", "In every cell, halving or doubling the Gaussian changes the value at 100 K by 32 to 41%."]}}, "minimum_thermal_conductivity": {"method": "Cahill and Pohl's formula, for comparison, with the speeds of sound from Voigt's averages of VASP's r²SCAN+rVV10 elastic constants. For those a learned potential proposed how the ions follow a strain.", "known_error": "For 17 films, the value at 300 K was a median 0.75 of the measured one, and 0.55 to 1.5 for eight in ten. It told them apart no better than one constant does.", "longitudinal_and_transverse_speeds_km_per_s": [14.0, 8.16], "at_300_k_w_per_m_k": 2.1, "at_high_temperature_w_per_m_k": 5.9}, "thermodynamics": {"method": "Our harmonic sums over the same r²SCAN+rVV10 modes of our DFT code, at constant volume.", "known_error": "They weren't checked against measurements. They leave out anharmonicity, expansion, the glass transition and the configurational entropy.", "heat_capacity_j_per_g_k": {"100 K": 0.0953, "150 K": 0.232, "200 K": 0.402, "250 K": 0.592, "300 K": 0.796, "400 K": 1.2, "500 K": 1.55, "600 K": 1.84}, "vibrational_entropy_at_300_k_j_per_k_and_mole_of_atoms": 3.08, "zero_point_energy_mev_per_atom": 247.0}, "vibrations": {"method": "Our sums over the same harmonic r²SCAN+rVV10 modes and Allen–Feldman diffusivities of our DFT code, with the cells pooled. A participation ratio is 1 where all atoms share a mode's energy equally.", "known_error": "They weren't checked against measurements. In four cells of various glasses, VASP's wavenumbers agreed within about 5 cm⁻¹ (root mean square). So small a cell describes the lowest band poorly, and overstates a localised mode's participation ratio.", "columns": ["per cent of the modes", "their mean diffusivity in mm²/s", "per cent of the conductivity at 300 K", "their mean participation ratio at Γ", "per cent of the infrared intensity at Γ, by the Born charges of cell 2"], "by_wavenumber_per_cm": {"0 to 200": [1.1, 3.078, 17.3, 0.22, 0.0], "200 to 400": [6.3, 1.149, 32.7, 0.34, 1.3], "400 to 600": [10.0, 0.768, 26.2, 0.39, 2.6], "600 to 800": [9.8, 0.614, 14.1, 0.38, 6.3], "800 to 1000": [9.3, 0.389, 5.1, 0.36, 6.6], "1000 to 1200": [14.1, 0.259, 2.9, 0.37, 9.7], "1200 to 1400": [20.6, 0.173, 1.5, 0.35, 18.4], "1400 to 1600": [12.8, 0.077, 0.2, 0.17, 18.8], "1600 to 1800": [1.6, 0.029, 0.0, 0.03, 2.5], "1800 to 2000": [0.1, 0.0, 0.0, 0.02, 0.0], "2600 to 2800": [0.2, 0.0, 0.0, 0.01, 0.0], "2800 to 3000": [0.4, 0.002, 0.0, 0.01, 0.5], "3000 to 3200": [5.4, 0.004, 0.0, 0.01, 15.9], "3200 to 3400": [7.2, 0.005, 0.0, 0.02, 12.3], "3400 to 3600": [1.0, 0.001, 0.0, 0.01, 5.0]}}, "run_times": ["r²SCAN+rVV10 relaxation, perturbation theory and Allen–Feldman sums in our DFT code, 5 runs (144 to 145 atoms): 409 to 483 s each on 16 vCPUs (AMD EPYC).", "r²SCAN+rVV10 relaxation, perturbation theory with a field and Allen–Feldman sums in our DFT code (144 atoms): 534 s on 16 vCPUs (AMD EPYC)."]}